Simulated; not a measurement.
{"formula": "SrAg2NiF6", "space_group": "P2_1/c", "property": "electronic permittivity and Born charges", "method": {"name": "HSE06 perturbation theory, with the ions held, on the structure from r²SCAN+U (U = 2.4 eV on Ni), in its magnetic order", "program": "dft", "known_error": "In our tests of HSE06 on 15 magnetic insulators, beside four in which it gave no value or didn't finish, the electronic permittivity was typically 6% from the measured one, and no crystal's mean error was much over 10%, except in two compounds of Eu, whose values were 20 and 51% too high."}, "notes": ["The indices and the reflectance, at normal incidence, hold well below the gap and above the vibrations, and the polarisability is by Clausius and Mossotti's relation. A single permittivity is a mean over directions, and the single index and the reflectance follow from the mean electronic permittivity. The principal indices are listed lowest first, and the birefringence is their spread.", "Tensors have x along a and y in the plane of a and b, and a Born tensor is that of the atom at its site's listed position, with a row for each direction of the field. An element's sites are numbered in the structure's order.", "The structure's stability wasn't tested in HSE06.", "The remaining notes are on the crystal's structure and ground state.", "In our tests on five chlorides and bromides, the gap in r²SCAN with a U was up to 1.5 eV too narrow. We have tested no fluoride, whose gap may be several eV too narrow.", "r²SCAN+U can choose the wrong magnetic order, or give one to a crystal that really has none."], "caution": "The crystal's structure or ground state is in some doubt; see the notes after the results.", "values": {"electronic_permittivity": 2.52, "refractive_index": 1.59, "principal_refractive_indices": [1.58, 1.589, 1.592], "birefringence": 0.012, "reflectance_below_the_gap": 0.052, "electronic_polarisability_Å3_per_formula_unit": 11.6, "electronic_permittivity_tensor": [[2.53, 0, 0], [0, 2.53, 0], [0, 0, 2.5]], "born_charges_e": [{"site": "Ag", "mean": 1.33, "tensor": [[1.36, -0.08, -0.03], [-0.03, 1.43, 0.07], [-0.01, 0.08, 1.2]]}, {"site": "Sr", "mean": 2.56, "tensor": [[2.56, -0.09, 0.13], [-0.05, 2.55, 0.12], [0.06, 0.13, 2.57]]}, {"site": "Ni", "mean": 2.13, "tensor": [[2.11, -0.07, -0.04], [-0.08, 2.14, -0.11], [-0.09, -0.08, 2.15]]}, {"site": "F1", "mean": -1.22, "tensor": [[-1.18, -0.15, -0.11], [-0.18, -1.05, 0.04], [-0.1, 0.04, -1.43]]}, {"site": "F2", "mean": -1.23, "tensor": [[-1.31, 0.19, 0.02], [0.2, -1.32, 0.03], [0.04, 0.04, -1.06]]}, {"site": "F3", "mean": -1.23, "tensor": [[-1.2, -0.16, 0.07], [-0.18, -1.42, 0.12], [0.08, 0.14, -1.08]]}]}, "structure": {"cell": {"a": 5.79, "b": 5.989, "c": 10.022, "beta": 123.95}, "sites": [["Ag", "4e", 0.2725, 0.059, 0.7518], ["Sr", "2a", 0, 0, 0], ["Ni", "2d", 0.5, 0, 0.5], ["F", "4e", 0.1535, 0.0567, 0.277], ["F", "4e", 0.2845, 0.6786, 0.0626], ["F", "4e", 0.4025, 0.2217, 0.072]], "relaxed_in": "r²SCAN+U (U = 2.4 eV on Ni)", "starting_structure": "a calculated one from the Alexandria database"}, "ground_state": {"method": "r²SCAN+U", "program": "dft", "energy_above_hull_meV_per_atom": 62, "magnetic_order": "ferromagnetic", "kind_of_order_is_decided_in_this_method": false}, "notes_on_the_results": {"notes": ["The remaining notes are on the crystal's structure and ground state.", "The magnetic order is undecided, since the lowest states are too close to rank with confidence."]}, "run_times": {"this_property": ["HSE06 single point (20 atoms, 18 k-points, spin-polarised): 59 s on 16 vCPUs (Intel Xeon).", "HSE06 DFPT permittivity and Born charges with their ground state (20 atoms, 18 k-points, further k-points of its own for the field's response, spin-polarised): 7.5 min on 32 vCPUs (Intel Xeon).", "Together these used 4.3 vCPU-hours."]}}